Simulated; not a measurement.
{"series": "Capture at the levels of v_Ge–F_i in SiGe, ordered as zinc blende (the real alloy is random)", "what_changes": "the charge", "about": "These values are gathered from the members' own records, and the series may have further members that aren't given here. A pair of members is compared in the methods that have both. The methods disagree on it if two put it in opposite orders, each by more than any stated margin, and it's otherwise too close to tell if one is within that margin. Signs are counted likewise. A percentage is null where the mean size is within the margin. Agreement between methods doesn't show that they're right.", "quantities": [{"quantity": "the level above the valence band, in eV", "methods_and_checks": ["DFT, in supercells of 120 to 224 sites, with the screened hybrid HSE06, r²SCAN with 1/ε∞ of exact exchange (DD-r²SCAN), the middle-range hybrid HISS and plain r²SCAN. Each has its own band edges and its own curves, along the line between the two charges' minima. A small v is a vacancy. HSE06's levels passed their lab check, missing 55 measured ones, mostly in Si, Ge and GaN, by 0.13 eV on average (10% of the gap), while HISS's and r²SCAN's failed it. HSE06's differences within a host missed by 0.14 eV, nearly their own mean size, its only three in oxides were about 0.4 eV too shallow, and no gate oxide or silicon nitride was checked."], "members": [{"member": "(+1/0)", "note": "0 is never the stable charge. Its own record has further notes. It's outside the gap in r²SCAN. The search for starts, in HSE06 or r²SCAN, met a state well under its own lowest v_Ge–F_i(+1), at this charge or another, in which the host had rearranged further or another defect had formed. That state wasn't taken as a start. The search for starts, in HSE06 or r²SCAN, met a state well under its own lowest v_Ge–F_i(0), at this charge or another, in which the host had rearranged further or another defect had formed. That state wasn't taken as a start.", "DD-r²SCAN": 0.09, "HISS": 0.25, "r²SCAN": -0.02}, {"member": "(-1/-2)", "note": "Its own record has further notes. It's outside the gap in r²SCAN."}]}, {"quantity": "the mean of the two charges' relaxation energies, in eV", "methods_and_checks": ["DFT, in supercells of 120 to 224 sites, with the screened hybrid HSE06, r²SCAN with 1/ε∞ of exact exchange (DD-r²SCAN), the middle-range hybrid HISS and plain r²SCAN. Each has its own band edges and its own curves, along the line between the two charges' minima. A small v is a vacancy. These missed their lab check: 20 in HSE06, mostly in GaN, were too large by 0.17 eV on average (53% of their mean), as an offset and not a factor, though changes within a host were good to 28%."], "members": [{"member": "(+1/0)", "note": "0 is never the stable charge. Its own record has further notes.", "HSE06": 0.17, "DD-r²SCAN": 0.15, "HISS": 0.2, "r²SCAN": 0.12}, {"member": "(-1/-2)", "note": "Its own record has further notes. r²SCAN's rests on an extended curve."}]}, {"quantity": "the classical barrier to capturing a hole, in eV, where the level is in the gap and the curves give one under 2.5", "methods_and_checks": ["DFT, in supercells of 120 to 224 sites, with the screened hybrid HSE06, r²SCAN with 1/ε∞ of exact exchange (DD-r²SCAN), the middle-range hybrid HISS and plain r²SCAN. Each has its own band edges and its own curves, along the line between the two charges' minima. A small v is a vacancy. These missed their lab check: half of 16 in HSE06 were 0.12 to 2.3 eV where the measured activation energy is under 0.09, so a high one doesn't show that the real capture is slow."], "members": [{"member": "(+1/0)", "note": "0 is never the stable charge. Its own record has further notes. HISS's rests on an extended curve.", "HSE06": 0.0, "DD-r²SCAN": 0.0, "HISS": 0.0}, {"member": "(-1/-2)", "note": "Its own record has further notes. HSE06's rests on an extended curve."}]}]}